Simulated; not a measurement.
{"formula": "Sr4Zr3TiO12", "space_group": "P-1", "property": "spin–orbit splittings at the band edges", "method": {"name": "r²SCAN with spin–orbit coupling", "program": "dft", "known_error": "In our tests on 11 semiconductors with no atom heavier than tellurium, r²SCAN's split-off energies were typically 5% under the measured ones (in Carrier and Wei, arXiv:cond-mat/0403409), while its gaps are usually too narrow, and its spin splittings have had only one test against measurement (Sakano et al., arXiv:1205.3005)."}, "notes": ["The bands, and so the gap, were made self-consistent with spin–orbit coupling, with no atom moved.", "The crystal has an inversion, which with time reversal keeps every level twofold, so no band's spins are split.", "The remaining notes are on the crystal's structure and ground state.", "In a wide-gap oxide of Ti, V, Nb, Ta, Mo or W, the gap in r²SCAN is typically 0 to 15% below the measured edge of absorption, by our tests."], "values": {"r²SCAN_gap_without_the_coupling_eV": 3.12, "r²SCAN_gap_with_the_coupling_eV": 3.12, "valence_top_at": "Γ", "conduction_bottom_at": "Γ", "valence_spin_splitting_meV": 0, "valence_spin_splitting_coefficient_α_eV_Å": 0, "conduction_spin_splitting_meV": 0, "conduction_spin_splitting_coefficient_α_eV_Å": 0}, "structure": {"cell": {"a": 5.736, "b": 5.742, "c": 8.138, "alpha": 89.94, "beta": 89.97, "gamma": 89.94}, "sites": [["Sr", "2i", 0.0022, 0.4805, 0.7416], ["Sr", "2i", 0.4975, 0.9778, 0.7421], ["Zr", "1a", 0, 0, 0], ["Zr", "1b", 0, 0, 0.5], ["Zr", "1e", 0.5, 0.5, 0], ["Ti", "1h", 0.5, 0.5, 0.5], ["O", "2i", 0.0636, 0.9849, 0.2511], ["O", "2i", 0.2023, 0.7017, 0.9663], ["O", "2i", 0.2417, 0.7264, 0.5309], ["O", "2i", 0.2735, 0.241, 0.5287], ["O", "2i", 0.2985, 0.2022, 0.9694], ["O", "2i", 0.4424, 0.4916, 0.2592]], "relaxed_in": "r²SCAN", "starting_structure": "a calculated one from the Materials Project"}, "ground_state": {"method": "r²SCAN", "program": "dft", "energy_above_hull_meV_per_atom": 14, "magnetic_order": "none"}, "notes_on_the_results": {"notes": ["Without the coupling, neither edge is a threefold level that lies clear of the other bands, so no split-off energy is given."]}, "run_times": {"this_property": ["r²SCAN+SOC single point with band energies (20 atoms, 36 k-points, with a search for the band edges over many further k-points): 24 s on 16 vCPUs (AMD EPYC)."]}}